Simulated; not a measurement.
{"film": "amorphous In–Ga–Zn oxide (In:Ga:Zn = 1:2:1)", "defect": "one added H", "method": "Plane-wave PAW DFT in VASP 6.6.1, with the potentials In_d, Ga_d_GW, Zn, O and H, at 450 eV, in a periodic amorphous cell of about 72 metal atoms, made self-consistent at the one k-point (¼, ¼, ¼). Each run begins with a rough one in PBEsol, which in a charged cell gives a BRMIX warning, as it starts from neutral atoms. Every run is a single point at a structure that r²SCAN relaxed in our DFT code, in a cell that a learned potential had quenched. A defect's structure is a minimum from a search about one site. It needn't be the lowest there, nor its charge the stable one. The cell has one defect for about 100 O, and a uniform background cancels any charge. Its O are matched to the perfect film's by the least movement, which also names any vacant site, and a distance from the defect is from the nearest of that site and its H. r²SCAN and LAK are meta-GGAs, and HSE06 is a screened hybrid. A quadrupole coupling, as NMR sees it, is C_Q = eQV_zz/h, where V_zz is the largest principal value in size of the electric field gradient at the nucleus, with the atoms at rest and no spin. η is that tensor's asymmetry, from 0 to 1, and near 1 the sign of C_Q means little. Q is 2.85783 for ²H, −25.58 for ¹⁷O, 772 for ¹¹⁵In, 107 for ⁷¹Ga and 122 for ⁶⁷Zn, in mb (Pyykkö, Mol. Phys. 116, 1328, 2018), the last good to 8%. The cores are frozen, so their polarisation is left out. The atoms described are any H, any hydroxyl's O, the nearest metal to any H on metal and, where electrons are trapped, the nearby metal or pair of metals whose spheres gain most s electrons in r²SCAN. Beside an H, those must also match the metals that hold the electrons in our DFT code. If that leaves no O or no metal, the most changed one is added, which is that within 4 Å whose 1s level the defect moves most, up or down. In, Ga and Zn count as bonded to O within 2.65, 2.35 and 2.5 Å, and to H within 2.45, 2.2 and 2.25, and H to O within 1.3.", "film's_making": "The film is modelled by 8 cubic, periodic and stoichiometric cells of 171 atoms, with no surface and no hydrogen of their own. A learned potential cooled each from a melt, at 10 K/ps from 1,900 to 700 K, at no pressure. r²SCAN relaxed the cells to zero pressure, though a cube keeps a shear stress of about 1 GPa, and aged them: it put a vacancy (neutral, and +2) or a proton at each O, or a hydride beside each metal atom, relaxed, undid that and relaxed again, and kept any form that was over 0.04 eV lower with no O–O or metal–metal bond. A wider search can still find lower ones. A sputtered or ALD film isn't made so, and its structure may differ.", "known_errors": "Against PySCF's r²SCAN with all electrons in 11 small molecules, the gradients at In, Ga and Zn were on average 10 to 12% too small with the usual potentials, and 2 to 4% with semicore ones, which free the next s and p shells. With either they were about 4% too small at O, and 3% too large at H. In four cells of amorphous InGaZnO₄, semicore potentials raised In's by 10%, Ga's by 9% and Zn's by 4%. No value here is corrected for that. In five defects' cells with the usual potentials, a cutoff of 600 eV or four k-points moved an element's in r²SCAN by under 1% on average. No larger cell was tried, and no second code has repeated a film.", "lab_check": "Against seven measured couplings of Zn, Ga and O in crystalline oxides and hydroxides, r²SCAN's median miss was 20%, which misses our bar of 15%, LAK's 20% and HSE06's 18%. r²SCAN's were 20 to 26% too small at three Ga, 43% at the one Zn, and up to 17% too large at three O. With semicore potentials, which we tried afterwards, its median miss was 18%. We found none at In or H, or in a film.", "series": "Quadrupole couplings: added H atoms in amorphous In–Ga–Zn oxide (In:Ga:Zn = 1:2:1)", "cell": {"name": "cell 7, site 89", "atoms_with_no_defect": "In18 Ga36 Zn18 O99", "side_Å": 12.81, "film's_density_g/cm³": 5.66}, "charge": "−1", "hydrogen_is": "H on metal", "atoms_within_4_Å_of_the_defect_or_described_below,_by_their_numbers_in_this_cell,_xyz_in_Å": "H 171: 0.00 0.00 0.00; Zn 54: -0.96 -1.04 -0.92; Ga 53: 0.81 -1.12 1.28; Zn 63: 0.98 1.96 1.01; O 129: 0.65 0.52 2.32; O 96: 0.12 -2.48 0.22; Ga 28: 0.77 1.31 -2.04; O 89: -0.93 0.70 -2.39; O 131: 2.20 0.24 -1.60; O 160: 0.51 2.69 -0.73; O 91: -2.05 -1.01 1.74; O 158: 2.66 -1.01 1.28; O 168: -2.20 2.20 0.42; O 165: -0.42 -2.10 -2.47; O 92: -2.92 -0.90 -1.28; In 12: -2.71 1.39 -1.40; Ga 51: 1.06 -2.92 -1.33; O 118: 0.28 -2.10 2.92; O 78: 2.94 1.85 1.08; Zn 57: 2.64 0.51 2.58; In 14: 3.77 0.18 -0.05; Zn 59: -3.39 -1.68 0.43; Zn 61: -0.13 -0.34 3.87", "about_this_form": ["This form came from a search for H on metal, which usually isn't the lowest at this charge: in r²SCAN a hydroxyl beside a metal–metal bond is often lower."], "nuclei": [{"nucleus": "²H of atom 171", "is": "an H on metal", "neighbours_(and_how_many_O_each_metal_has)": "Zn at 1.69 Å (4 O), Ga at 1.88 Å (4 O); nearest O at 2.47 and 2.49 Å", "C_Q_MHz": {"r²SCAN": -0.038, "LAK": -0.039, "HSE06": -0.04}, "η": {"r²SCAN": 0.89, "LAK": 0.89, "HSE06": 0.89}}, {"nucleus": "¹⁷O of atom 96", "is": "the most changed O within 4 Å", "neighbours_(and_how_many_O_each_metal_has)": "Ga at 1.86 Å (4 O), Ga at 1.87 Å (5 O), Zn at 2.13 Å (4 O), In at 2.57 Å (7 O)", "from_the_defect_Å": 2.49, "in_the_perfect_film": "Ga at 1.78 Å (4 O), Ga at 1.84 Å (5 O), Zn at 1.89 Å (4 O)", "moved_from_there_Å": 0.73, "in_the_perfect_film_in_r²SCAN": {"C_Q_MHz": 4.75, "η": 0.67}, "C_Q_MHz": {"r²SCAN": 2.81, "LAK": 2.68, "HSE06": 2.96}, "η": {"r²SCAN": 0.75, "LAK": 0.72, "HSE06": 0.76}}, {"nucleus": "⁶⁷Zn of atom 54", "is": "the nearest metal to an H on metal", "neighbours": "O at 1.95, 1.99, 2.13 and 2.28 Å; H at 1.69 Å; nearest metal Ga at 2.79 Å", "from_the_defect_Å": 1.69, "in_the_perfect_film": "O at 1.89, 1.90, 1.99 and 2.09 Å; nearest metal Zn at 2.66 Å", "moved_from_there_Å": 0.82, "in_the_perfect_film_in_r²SCAN": {"C_Q_MHz": -27.3, "η": 0.5}, "C_Q_MHz": {"r²SCAN": 19.8, "LAK": 20.4, "HSE06": 20.4}, "η": {"r²SCAN": 0.71, "LAK": 0.71, "HSE06": 0.72}}], "other_atoms_within_4_Å": {"columns": "the atom (and its neighbours), its distance from the defect in Å, C_Q in MHz in the perfect film in r²SCAN, the same here in r²SCAN, LAK and HSE06, and η here in r²SCAN", "rows": ["Ga 53 (4 O and 1 H, was 4 O) 1.88 22.8 -20.9 -20.9 -21.8 0.60", "Zn 63 (4 O) 2.41 -15.2 -16.5 -16.8 -17.2 0.67", "O 129 (GaZn3) 2.47 2.28 -1.86 -1.67 -1.91 0.92", "Ga 28 (4 O) 2.55 19.5 17.1 17.3 17.6 0.84", "O 89 (In2GaZn, was In2Ga) 2.66 5.34 4.31 4.05 4.51 0.55", "O 131 (InGaZn) 2.73 5.18 5.03 4.71 5.23 0.82", "O 160 (InGaZn2) 2.84 3.47 3.56 3.36 3.73 0.24", "O 91 (InGaZn) 2.87 3.92 3.89 3.73 3.95 0.89", "O 158 (InGaZn) 3.12 -3.63 -3.67 -3.44 -3.88 0.73", "O 168 (In2Zn) 3.14 -3.75 -3.90 -3.62 -4.11 0.88", "O 165 (In2GaZn) 3.27 -2.67 -2.96 -2.93 2.98 0.96", "O 92 (InGaZn2) 3.31 -3.42 -4.23 -4.13 -4.31 0.73", "In 12 (5 O) 3.35 233 213 211 226 0.46", "Ga 51 (5 O) 3.38 -13.9 17.2 17.3 17.9 0.63", "O 118 (InGa2Zn) 3.61 2.32 -2.44 -2.28 -2.58 0.55", "O 78 (InZn3) 3.64 -2.51 -2.44 -2.28 -2.52 0.47", "Zn 57 (4 O, was 5 O) 3.72 -22.1 -22.3 -22.7 -23.1 0.34", "In 14 (6 O) 3.78 171 192 190 203 0.93", "Zn 59 (4 O) 3.81 38.5 34.4 35.0 34.6 0.32", "Zn 61 (4 O) 3.89 21.7 18.1 18.3 18.4 0.80"]}, "run_times": ["r²SCAN ground state, with core levels and field gradients, in VASP, 2 runs (171 to 172 atoms): 662 to 799 s each on 16 vCPUs (AMD EPYC, Intel Xeon).", "LAK ground state, with core levels and field gradients, in VASP (172 atoms): 799 s on 16 vCPUs (AMD EPYC).", "HSE06 ground state, with core levels and field gradients, in VASP (172 atoms): 3,494 s on 16 vCPUs (AMD EPYC)."]}